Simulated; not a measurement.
{"property": "how strain changes a hop's barrier", "host": "fcc Au", "formula": "Au", "defect": "Ga on a site of Au paired with a vacancy of Au", "symbol": "Ga_Au–v_Au", "method": "Plane-wave PAW DFT, in a supercell of 108 sites with 4×4×4 k-points, Methfessel–Paxton smearing of 0.2 eV and the defect's own symmetry, at 0 K and without vibrations, dispersion or spin–orbit coupling. The starts are the lowest form and the highest saddle of the lowest path for long-range travel that a search with elastic bands had found in r²SCAN, without strain and with an older build. That path keeps the vacancy within 4.2 Å of the guest. PBEsol relaxed the atoms to 0.005 eV/Å without strain, and to 0.01 at each strain of the series. The saddle, to twice those forces, came from a minimum-mode search on 2×2×2 k-points that tested its curvature and order once but not its ends, and was mostly followed by relaxations across that mode and our own Newton steps along it. r²SCAN and RPBE each moved the atoms again, without strain. Each method has its own lattice and elastic constants, and its cutoff's middle is 390 eV in PBEsol, 450 eV in r²SCAN and 390 eV in RPBE. Each relaxed cell was searched for lower electronic states of that symmetry. A strained one starts from the unstrained structure and magnetic order, so another form may come lower under strain. Dipoles come from the stress less the perfect supercell's, averaged over the defect's own symmetry.", "known_error": "This kind missed its check against measurements. The main methods missed five measured migration volumes, all small and four of them in metals, by 93% of their mean size on average, and one in its sign. PBEsol came within 15% on average of ten activation volumes of diffusion in Cu, Ag, Au and Al, but those are mostly the vacancy's formation. Five interstitials' anisotropies at rest in bcc metals came within 4% on average, though four were measured only as one range. No compound or saddle's anisotropy was checked. The k-mesh suits the barrier and the migration volume, in which its error mostly cancels, but is coarse for each state's own relaxation volume and dipole. ", "definitions": "Strain and stress are positive in tension. The conventional cell's a lies along x and its b in the plane of x and y, and tensors are listed as xx, yy, zz, yz, xz and xy. The elastic dipole is minus the formation energy's slope in the strain, with the atoms' chemical potentials fixed. The relaxation volume is that energy's slope in the pressure, where 1 Å³ is 6.24 meV/GPa. It's the crystal's change of volume at a fixed number of sites. An atom's listed neighbours are only its nearest, and may leave out bonds that are over about a tenth longer. So these volumes and the series leave out the new site that a vacancy's atom may take elsewhere, which its formation volume and enthalpy would include. The barrier is the saddle's energy over the lowest form's, which needn't lie beside it, and leaves out the defect's formation. The migration dipole is the saddle's less the mean over the lowest form's orientations, and a positive migration volume means that pressure raises the barrier. Under biaxial strain the crystal is a film on the named plane with a free face, and under uniaxial stress a bar along the named direction with free sides, both by linear elasticity. Slopes are for the printed orientation under each equivalent plane or direction. The series takes at each sign the one that lowers the energy most, as if the defect could turn, and does so for the form and the saddle separately, so it gives the easiest copy of this hop, which needn't be enough for long-range travel. The barrier's slopes hold only while a strain splits the lowest form's orientations by less than kT.", "notes": ["Another form lay within 0.15 eV of the lowest, and could fall below it under strain."], "host_crystal": {"space_group": "Fm-3m", "a_b_c_Å": {"PBEsol": [4.083, 4.083, 4.083], "r²SCAN": [4.124, 4.124, 4.124], "RPBE": [4.198, 4.198, 4.198]}, "volume_per_atom_Å3": {"PBEsol": 17.01, "r²SCAN": 17.54, "RPBE": 18.5}, "bulk_modulus_GPa": {"PBEsol": 175, "r²SCAN": 154, "RPBE": 121}, "elastic_constants_in_PBEsol_GPa": {"C11": 193, "C12": 166, "C44": 34}}, "lowest_form": {"structure_in_PBEsol": {"point_group_within_0.04_Å": "mm2", "in_words": "One Ga has 11 Au at 2.73 to 2.97 Å, and lies 0.15 Å from a site of Au, which in the perfect crystal has 12 neighbours at a mean 2.89 Å. A site of Au, which in the perfect crystal has 12 neighbours at a mean 2.89 Å, is empty, with 1 Ga at 2.73 Å and 11 Au at 2.79 to 2.85 Å from its middle.", "nearest_atoms_Å": ["Ga -0.97 -0.97 0.00", "Au 0.95 -1.03 1.95", "Au -1.03 0.95 1.95", "Au 0.95 -1.03 -1.95", "Au -1.03 0.95 -1.95", "Au 2.96 2.96 0.00", "Au 0.96 2.96 2.00", "Au 2.96 0.96 2.00", "Au 0.96 2.96 -2.00", "Au 2.96 0.96 -2.00", "Au -1.04 2.99 0.00", "Au 2.99 -1.04 0.00", "Au -3.10 0.95 0.00", "Au 0.95 -3.10 0.00", "Au -3.09 -1.06 2.03", "Au -1.06 -3.09 2.03", "Au -3.09 -1.06 -2.03", "Au -1.06 -3.09 -2.03", "Au -3.07 -3.07 0.00"]}, "Bader_charges_and_volumes_in_PBEsol": "Ga +0.76 e and 13.1 Å³", "elastic_dipole_eV": {"PBEsol": [-9.2, -9.2, -9.6, 0.0, 0.0, -0.1], "r²SCAN": [-8.8, -8.8, -9.3, 0.0, 0.0, 0.0], "RPBE": [-6.3, -6.3, -6.6, 0.0, 0.0, 0.0]}, "relaxation_volume_Å3": {"PBEsol": -8.6, "r²SCAN": -9.3, "RPBE": -8.5}}, "saddle": {"structure_in_PBEsol": {"point_group_within_0.04_Å": "m", "in_words": "One Ga has 1 Au at 2.50 Å and 7 Au at 2.69 to 2.83 Å, and lies 0.25 Å from a site of Au, which in the perfect crystal has 12 neighbours at a mean 2.89 Å. One Au lies between the sites, with 1 Ga at 2.50 Å and 3 Au at 2.65 to 2.74 Å. A site of Au, which in the perfect crystal has 12 neighbours at a mean 2.89 Å, is empty, with 10 Au at 2.76 to 3.02 Å and 1 Ga at 3.10 Å from its middle. A second has the same distances.", "nearest_atoms_Å": ["Ga -0.78 -1.67 0.77", "Au 0.16 0.45 -0.16", "Au 1.39 -1.56 -1.39", "Au -0.75 2.80 0.75", "Au -2.77 -3.47 0.71", "Au -0.71 -3.47 2.77", "Au 1.30 2.67 -1.30", "Au 1.26 0.60 -3.26", "Au 3.26 0.60 -1.26", "Au -2.72 -1.39 2.72", "Au 1.32 -3.48 0.72", "Au -0.72 -3.48 -1.32", "Au -2.66 0.62 0.66", "Au -0.66 0.62 2.66", "Au 1.30 -1.40 2.68", "Au 3.30 0.61 2.70", "Au -2.70 0.61 -3.30", "Au -2.68 -1.40 -1.30", "Au 3.31 2.62 0.72", "Au -0.72 2.62 -3.31"]}, "Bader_charges_and_volumes_in_PBEsol": "Ga +0.80 e and 11.8 Å³; Au -0.11 e and 20.9 Å³"}, "hop": {"largest_moves_between_its_ends": "Au by (1.9, 0.0, 1.9) Å and Ga by (-0.1, 1.8, -1.9) Å", "barrier_eV": {"PBEsol": 0.47, "r²SCAN": 0.31, "RPBE": 0.31}, "migration_dipole_eV": {"PBEsol": [1.0, 5.0, 1.0, 1.0, -0.5, -1.0], "r²SCAN": [1.1, 4.1, 1.1, 0.9, -0.4, -0.9], "RPBE": [1.0, 3.5, 1.0, 0.7, -0.2, -0.7]}, "migration_volume_Å3": {"PBEsol": 2.1, "r²SCAN": 2.2, "RPBE": 2.4}, "slopes_of_the_barrier": {"meV_per_%_of_biaxial_strain": {"(1 1 1), (1 -1 1)": {"PBEsol": -22, "r²SCAN": -18, "RPBE": -13}, "(1 -1 -1)": {"PBEsol": 25, "r²SCAN": 24, "RPBE": 16}, "(1 1 -1)": {"PBEsol": -38, "r²SCAN": -33, "RPBE": -32}}, "meV_per_%_of_strain_under_uniaxial_stress": {"[1 0 0], [0 0 1]": {"PBEsol": 18, "r²SCAN": 13, "RPBE": 11}, "[0 1 0]": {"PBEsol": -41, "r²SCAN": -30, "RPBE": -26}}}, "classical_rates_with_an_assumed_prefactor_of_1e13_per_s": {"at_400_°C": {"log10_of_hops_per_s": {"PBEsol": 9.5, "r²SCAN": 10.7, "RPBE": 10.7}, "factor_at_1_GPa_of_pressure": {"PBEsol": 0.8, "r²SCAN": 0.79, "RPBE": 0.77}, "range_of_the_methods_in_decades": 1.2}}}, "agreement_of_the_methods": "Each of the defect's volumes and slopes has 3 methods. Of the 8 that aren't close to zero, they agree on every sign, and their range is a median 26% of the largest size.", "series_in_PBEsol": {"hydrostatic_pressure": {"volume_change_%": [-1.5, 0.0, 1.5], "pressure_GPa": [2.75, 0.0, -2.5], "lowest_form": {"mean_distance_from_Ga_to_its_11_nearest_Au_Å": [2.837, 2.855, 2.875], "mean_distance_from_an_empty_site_of_Au_to_its_neighbours_Å": [2.795, 2.812, 2.828]}, "saddle": {"mean_distance_from_Ga_to_its_6_nearest_Au_Å": [2.688, 2.698, 2.709], "mean_distance_from_an_empty_site_of_Au_to_its_neighbours_less_any_that_has_left_its_site_Å": [2.866, 2.883, 2.901]}, "barrier_eV": [0.501, 0.466, 0.432]}, "biaxial_strain_on_(1 1 1)_unless_another_is_named": {"strain_%": [-2.0, -1.0, 0.0, 1.0, 2.0], "stress_GPa": [-4.1, -1.83, 0.0, 1.45, 2.59], "volume_change_per_unit_strain": 0.62, "lowest_form": {"plane": ["(1 -1 -1)", "(1 -1 -1)", null, "(1 1 1)", "(1 1 1)"], "mean_distance_from_Ga_to_its_11_nearest_Au_Å": [2.836, 2.846, 2.855, 2.862, 2.87], "mean_distance_from_an_empty_site_of_Au_to_its_neighbours_Å": [2.795, 2.804, 2.812, 2.817, 2.823]}, "saddle": {"plane": ["(1 -1 -1)", "(1 -1 -1)", null, "(1 1 -1)", "(1 1 -1)"], "mean_distance_from_Ga_to_its_6_nearest_Au_Å": [2.685, 2.692, 2.698, 2.692, 2.686], "mean_distance_from_an_empty_site_of_Au_to_its_neighbours_less_any_that_has_left_its_site_Å": [2.868, 2.876, 2.883, 2.888, 2.892]}, "barrier_eV": [0.433, 0.445, 0.466, 0.433, 0.411]}, "uniaxial_stress_along_[1 0 0]_unless_another_is_named": {"strain_%": [-1.0, 0.0, 1.0], "stress_GPa": [-0.35, 0.0, 0.42], "volume_change_per_unit_strain": 0.07, "lowest_form": {"direction": ["[0 0 1]", null, "[1 0 0]"], "mean_distance_from_Ga_to_its_11_nearest_Au_Å": [2.849, 2.855, 2.854], "mean_distance_from_an_empty_site_of_Au_to_its_neighbours_Å": [2.811, 2.812, 2.812]}, "saddle": {"direction": ["[1 0 0]", null, "[0 1 0]"], "mean_distance_from_Ga_to_its_6_nearest_Au_Å": [2.701, 2.698, 2.706], "mean_distance_from_an_empty_site_of_Au_to_its_neighbours_less_any_that_has_left_its_site_Å": [2.881, 2.883, 2.882]}, "barrier_eV": [0.453, 0.466, 0.428]}}, "run_times": ["PBEsol relaxation and search for lower states of the perfect supercell, in the DFT code (108 atoms): 73 s on 32 vCPUs (AMD EPYC).", "PBEsol relaxation and search for lower states, in the DFT code (107 atoms): 222 s on 32 vCPUs (AMD EPYC).", "PBEsol relaxations and searches for lower states under strain of the perfect supercell, in the DFT code, 7 runs (108 atoms): 198 to 505 s each on 32 vCPUs (AMD EPYC, Intel Xeon).", "PBEsol relaxations and searches for lower states under strain, in the DFT code, 3 runs (107 atoms): 619 to 2,451 s each on 32 vCPUs (Intel Xeon).", "PBEsol saddle search, in the DFT code (107 atoms): 991 s on 32 vCPUs (Intel Xeon).", "PBEsol saddle search and search for lower states, in the DFT code (107 atoms): 396 s on 32 vCPUs (AMD EPYC).", "PBEsol saddle searches and searches for lower states under strain, in the DFT code, 3 runs (107 atoms): 1,111 to 2,812 s each on 32 vCPUs (AMD EPYC, Intel Xeon).", "PBEsol saddle searches and searches for lower states under strain, in the DFT code, in which at least one calculation stopped for want of memory (107 atoms): 678 s on 32 vCPUs (AMD EPYC).", "r²SCAN relaxation and search for lower states of the perfect supercell, in the DFT code (108 atoms): 88 s on 32 vCPUs (AMD EPYC).", "r²SCAN relaxation and search for lower states, in the DFT code (107 atoms): 604 s on 32 vCPUs (AMD EPYC 9755).", "r²SCAN saddle search and search for lower states, in the DFT code (107 atoms): 1,021 s on 32 vCPUs (AMD EPYC 9755).", "RPBE relaxation and search for lower states of the perfect supercell, in the DFT code (108 atoms): 39 s on 32 vCPUs (AMD EPYC).", "RPBE relaxation and search for lower states, in the DFT code (107 atoms): 535 s on 32 vCPUs (Intel Xeon).", "RPBE saddle search and search for lower states, in the DFT code (107 atoms): 534 s on 32 vCPUs (AMD EPYC 9755)."]}